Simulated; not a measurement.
{"formula": "Cd4TeS3", "space_group": "R3m", "property": "lattice thermal conductivity", "of": {"temperature_K": 300}, "method": {"name": "the phonons' Boltzmann equation with three-phonon, four-phonon and isotope scattering, and wave-like tunnelling between branches, on forces from r²SCAN+rVV10", "program": "The DFT code, phono3py 4.13 and FourPhonon 1.3, with our own scripts for the force constants", "known_error": "In our test of r²SCAN near 300 K on 44 crystals that are bonded in three dimensions, it lay typically 13% above single crystals' measured values and 50% above polycrystals', and one in ten was off by a factor of 2."}, "notes": ["Te and S are ordered here on sites with like surroundings, over which a real sample may mix them at random. The conductivity is the ordered model's. Scattering by disorder is left out, so the disordered alloy's may be several times lower, above all where it mixes unlike masses.", "The conductivity is a mean over directions, for the perfect lattice as it is at 0 K, whether or not that survives to this temperature.", "The force constants were fitted to the forces in 170 randomly displaced supercells, without the long-range forces of Born charges, for which the crystal's gap in r²SCAN+rVV10 is too narrow.", "The strongest bonds set the cubic forces' share, which says little of a loosely held atom.", "The carriers' medians are weighted by the heat that each mode carries, and that of the free path needn't be the product of the other two. These medians follow whichever modes still carry the heat, so more scattering can raise them.", "Branches are counted from the lowest at each wavevector.", "The phonons' mesh has 1,521 wavevectors, and a listed mode's share of the heat is that of all its equivalent wavevectors together. The modes nearest Γ also stand for the longer waves that the mesh misses, so their shares, and those of the lowest frequencies, depend on the mesh. The four-phonon rates are sampled at random, so the lifetime and share of a mode that is scattered mostly that way can be far off.", "Tunnelling between branches is in the conductivity, and is left out of the shares of the heat and of the medians.", "The grains' walls are taken to scatter every phonon. The values by axis within one grain have the bulk crystal's tunnelling.", "An element's sites are numbered in the order in which the structure lists them.", "Wavevectors q are in the reciprocal axes of the conventional cell.", "The values leave out spin–orbit coupling.", "The remaining notes are on the crystal's structure and ground state.", "With spin–orbit coupling a gap in r²SCAN+rVV10 is usually too narrow, so it needn't be nearer the real one than the gap without."], "caution": "The crystal's structure or ground state is in some doubt; see the notes after the results.", "structure": {"cell": {"a": 4.249, "c": 41.767}, "sites": [["Cd", "3a", 0, 0, 0], ["Cd", "3a", 0, 0, 0.2364], ["Cd", "3a", 0, 0, 0.4906], ["Cd", "3a", 0, 0, 0.745], ["Te", "3a", 0, 0, 0.3038], ["S", "3a", 0, 0, 0.0603], ["S", "3a", 0, 0, 0.5514], ["S", "3a", 0, 0, 0.8058]], "relaxed_in": "r²SCAN+rVV10", "starting_structure": "a calculated one from the Alexandria database"}, "values": {"conductivity_W_per_m_K": 3.7, "conductivity_by_axis_W_per_m_K": {"a": 4.2, "b": 4.2, "c": 2.7}, "isotopically_pure_conductivity_W_per_m_K": 3.8, "conductivity_in_100_nm_grains_W_per_m_K": 2.5, "conductivity_by_axis_within_one_100_nm_grain_W_per_m_K": {"a": 3.0, "b": 3.0, "c": 1.4}, "frequency_below_which_heat_is_carried_in_100_nm_grains_cm-1": {"50%": 46, "90%": 103}, "percent_of_heat_by_the_lowest_three_branches_in_100_nm_grains": 31, "lattice_thermal_diffusivity_mm2_per_s": 2.6, "isochoric_heat_capacity_MJ_per_m3_K": 1.43, "heat_carriers": {"median_free_path_nm": 35, "median_speed_km_per_s": 1.6, "median_lifetime_ps": 23, "percent_of_heat_capacity_that_carries_half_the_heat": 2.3}, "frequency_below_which_heat_is_carried_cm-1": {"50%": 36, "90%": 91}, "percent_of_heat_by_frequency_cm-1": {"0 to 20": 20, "20 to 40": 37, "40 to 60": 23, "60 to 80": 8, "80 to 100": 5, "100 to 120": 4, "over 120": 4}, "percent_of_heat_by_branch": {"1": 15, "2": 18, "3": 9, "4": 11, "5": 8, "6": 6, "7 to 24": 33}, "modes_that_carry_the_most_heat": [{"branch": 3, "at": "q = (0, 0, 1/3)", "equivalent_wavevectors": 2, "frequency_cm-1": 11, "speed_km_per_s": 4.0, "lifetime_ps": 450, "percent_of_heat": 3.3}, {"branch": 1, "at": "q = (0, 1/13, 1/3)", "equivalent_wavevectors": 6, "frequency_cm-1": 13, "speed_km_per_s": 1.9, "lifetime_ps": 110, "percent_of_heat": 1.8}, {"branch": 4, "at": "q = (1/13, 0, 0)", "equivalent_wavevectors": 6, "frequency_cm-1": 26, "speed_km_per_s": 2.8, "lifetime_ps": 44, "percent_of_heat": 1.7}, {"branch": 1, "at": "q = (1/13, 0, 0)", "equivalent_wavevectors": 6, "frequency_cm-1": 11, "speed_km_per_s": 1.6, "lifetime_ps": 130, "percent_of_heat": 1.6}, {"branch": 2, "at": "q = (1/13, 0, 0)", "equivalent_wavevectors": 6, "frequency_cm-1": 12, "speed_km_per_s": 1.7, "lifetime_ps": 110, "percent_of_heat": 1.5}, {"branch": 5, "at": "q = (1/13, 0, 1/3)", "equivalent_wavevectors": 6, "frequency_cm-1": 32, "speed_km_per_s": 3.1, "lifetime_ps": 38, "percent_of_heat": 1.5}, {"branch": 4, "at": "q = (0, 1/13, 1/3)", "equivalent_wavevectors": 6, "frequency_cm-1": 27, "speed_km_per_s": 2.8, "lifetime_ps": 46, "percent_of_heat": 1.4}, {"branch": 2, "at": "q = (1/13, 0, 2/3)", "equivalent_wavevectors": 6, "frequency_cm-1": 16, "speed_km_per_s": 2.0, "lifetime_ps": 110, "percent_of_heat": 1.4}], "heat_capacity_weighted_anharmonic_linewidth_percent_of_frequency": 1.8, "cubic_forces_at_classical_thermal_displacements_percent_of_harmonic": 24, "four_phonon_percent_of_heat_carrying_phonons_scattering": 32, "tunnelling_percent_of_conductivity": 3}, "ground_state": {"method": "r²SCAN+rVV10", "program": "dft", "energy_above_hull_meV_per_atom": 39, "magnetic_order": "none"}, "notes_on_the_results": {"notes": ["The conductivity would be 61% higher without four-phonon scattering, and 3% lower in the relaxation-time approximation.", "Our own correction for the longest sound waves, which phono3py's mesh samples poorly, gives 4% of the conductivity.", "Tunnelling isn't calculated again for the mean values without four-phonon scattering, with one isotope of each element and in grains, but is held at 0.10 W/(m K).", "By the fitted force constants, the lowest optical mode at Γ is 23 cm⁻¹, moving the atoms mostly perpendicular to c, with 64% of its kinetic energy on Cd (29% on Cd1 and 24% on Cd2) and 28% on Te; and the lowest mode of the waves that double the cell, at q = (0, 0, 3/2), is 15 cm⁻¹, moving the atoms mostly perpendicular to c, with 62% of its kinetic energy on Cd (29% on Cd1 and 20% on Cd4) and 29% on Te. Under 40 cm⁻¹ the fit can be off by tens of cm⁻¹, and can hide a weak instability.", "A separate calculation of its harmonic spectrum, by frozen waves, found no imaginary mode at its own wavevectors.", "The remaining notes are on the crystal's structure and ground state.", "In r²SCAN+rVV10, a gap as narrow as this crystal's is often half the real one, or less."]}, "run_times": {"this_property": ["Drawing of randomly displaced supercells: 2 s on 4 vCPUs (Intel Xeon).", "r²SCAN+rVV10 single point, 74 runs: from 29 s (32 atoms, 18 k-points) to 6.4 min (40 atoms, 24 k-points) on 4 vCPUs, summing to 2.0 h.", "r²SCAN+rVV10 single point, 77 runs: from 12 s (24 atoms, 36 k-points) to 69 s (40 atoms, 24 k-points) on 16 vCPUs, summing to 33 min.", "r²SCAN+rVV10 single point, 23 runs: from 3 s (32 atoms, 24 k-points) to 4 s (40 atoms, 48 k-points) on one H100 GPU, summing to 79 s.", "phono3py and FourPhonon, phonon Boltzmann transport with three-phonon scattering and randomly sampled four-phonon processes, after a fit of force constants to given forces (8 atoms, 1,521 three-phonon q-points): 2.8 min on 16 vCPUs (AMD EPYC).", "Together these used 17 vCPU-hours and 79 s of an H100."]}}